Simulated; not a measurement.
{"formula": "Hf3TiS8", "space_group": "R-3m", "property": "effective masses", "method": {"name": "r²SCAN+rVV10 without spin–orbit coupling or phonons, as the bare bands' conductivity masses, averaged over each edge's carriers at 300 K", "program": "The DFT code and BoltzTraP2 26.3.1", "known_error": "In our tests against HSE06 with spin–orbit coupling, r²SCAN's mean masses were 8% off for the electrons of 12 semiconductors and 13% off for the holes of nine, which were mostly too light."}, "notes": ["A carrier's mass is the harmonic mean over directions.", "The distance to the next band is the least at one k-point, among the states within 0.1 eV of the edge.", "Spin–orbit coupling splits a degenerate valence top, and can make the holes' density-of-states mass lighter."], "caution": "The crystal's structure or ground state is in some doubt; see the notes after the results.", "values": {"electron_mass_mₑ": 0.76, "electron_masses_by_direction_mₑ": {"in the ab plane": 0.61, "along c": 1.4}, "electron_density_of_states_mass_mₑ": 1.4, "effective_density_of_conduction_states_at_300_K_per_cm3": 4.3e+19, "conduction_bottom_at": "Γ", "distance_to_the_next_conduction_band_eV": 0.0, "hole_mass_mₑ": 0.73, "hole_masses_by_direction_mₑ": {"in the ab plane": 1.0, "along c": 0.46}, "hole_density_of_states_mass_mₑ": 3.3, "effective_density_of_valence_states_at_300_K_per_cm3": 1.5e+20, "valence_top_at": "Γ", "distance_to_the_next_valence_band_eV": 0.0}, "structure": {"cell": {"a": 7.165, "c": 17.959}, "sites": [["Hf", "9d", 0.5, 0, 0.5], ["Ti", "3b", 0, 0, 0.5], ["S", "6c", 0, 0, 0.2476], ["S", "18h", 0.1615, 0.8385, 0.579]], "relaxed_in": "r²SCAN+rVV10", "starting_structure": "a calculated one from the Alexandria database"}, "ground_state": {"method": "r²SCAN+rVV10", "program": "dft", "energy_above_hull_meV_per_atom": 21, "magnetic_order": "none"}, "notes_on_the_results": {"notes": ["Two bands meet at the valence top.", "The remaining notes are on the crystal's structure and ground state.", "The crystal's relaxation began in space group C2/m with 12 atoms in the primitive cell, and ended within 0.03 Å of the higher symmetry of space group R-3m.", "At its size, the gap in r²SCAN+rVV10 is typically 20 to 40% too narrow, by our tests, and can be under half the real one."]}, "run_times": {"this_property": ["r²SCAN+rVV10 single point with band energies, 6 runs (12 atoms, 108 k-points): from 10 s (bands at 57 k-points) to 20 s (bands at 320 k-points) on 16 vCPUs (AMD EPYC), summing to 87 s.", "r²SCAN+rVV10 single point with band energies (12 atoms, 108 k-points, bands at 1 k-point): 16 s on 4 vCPUs (AMD EPYC).", "BoltzTraP2, band interpolation and Boltzmann transport (12 atoms, 6 bands, 755 irreducible k-points): 28 s on 4 vCPUs (AMD EPYC).", "Together these used 26 vCPU-minutes."]}}